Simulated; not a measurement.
{"material": "amorphous SiO₂/largely crystalline HfO₂ with an oxide layer of 75% Dy and 25% Ta", "family": "dipole layers between amorphous silica and largely crystalline hafnia", "design": {"dopant": "Dy", "codopant": "Ta", "share": 25}, "added_cations_1e14_per_cm2": {"Dy": 5.44, "Ta": 1.81}, "method": "Learned potentials made this structure. NEP89 quenched the two films, and PET-MAD relaxed them, and then, with every mass set to 25 u, melted the middle of the stack at 5000 K, held it at 3200 K for 4.5 ps, cooled it to 1400 K in 9 ps and then to 100 K, and relaxed it. r²SCAN in our DFT code at 500 eV (PAW, Γ point, dipole correction) then relaxed it for up to 12 steps, towards 0.12 eV/Å. Atoms tagged 0 stayed where the potentials put them, and those tagged 2 moved as one body. The undoped stacks' and crystalline oxides' values were calculated beforehand in our DFT code, with the same PAW files. A threshold shift is the vacuum step of a blank, which is the same stack with a layer of HfO₂, less this stack's. The learned potential is poor for open 4f shells, so it melted Y in place of Dy, and only the DFT relaxation tells the two apart. There Dy is trivalent, with its 4f electrons held in the core, so their levels are left out of the gap.", "check_against_measurements": "This method missed its check: for six elements, differences between mean shifts were 0.32 V off, where 0.25 was allowed and predicting no change gives 0.44. That supports a large change's direction, and not its size. The other quantities are unchecked. Measured with Dy alone, in other stacks: about −0.25 V from a 1 nm cap, of which an unknown share reached the interface (Van Elshocht et al., Journal of Vacuum Science and Technology B 27, 209, 2009).", "limits": "There is no silicon channel, gate metal or fixed charge, and the layer was put at the interface by hand. The potentials have no explicit long-range electrostatics. PET-MAD's energies favour large dipoles more than r²SCAN's do, so it probably exaggerates differences between layers. The slab's free faces can set its gap. The melt's height is fixed by an assumed volume for each oxide, which the added thickness mostly repeats.", "note": "This is one small glass. Its step scatters from glass to glass by 0.6 to 1.2 V, depending on the layer, so only the mean of many is a prediction. A state's shares are as our DFT code divides it among the atoms, and another division would give other shares.", "caution": "Some of these results are doubtful; see the notes after them.", "zero_of_the_shifts": "The blank only adds HfO₂ to HfO₂, which should shift nothing, yet its vacuum step lies 0.26 ± 0.05 V from that of the stack with no layer, for an unknown cause. So the zero of these shifts is unsure by about that much, and those from the blank were mostly more negative than the measured ones.", "threshold_shift_of_all_cells_V": {"mean": -0.302, "standard_error": 0.072, "cells": 127, "mean_from_the_stack_with_no_layer": -0.039}, "r2SCAN": {"vacuum_step_hafnia_less_silica_eV": -1.658, "slab_gap_eV": 3.993, "highest_filled_state_shares": {"Si": 0.02, "O": 0.95, "Hf": 0.0, "Dy": 0.03, "Ta": 0.0}, "lowest_empty_state_shares": {"Si": 0.0, "O": 0.4, "Hf": 0.55, "Dy": 0.01, "Ta": 0.04}, "threshold_shift_V": -0.174, "largest_force_left_eV_per_angstrom": 0.115, "dopants": {"Dy": {"effective_coordination_number": 5.01, "oxygen_bond_angstrom": 2.242, "share_of_its_oxygens_on_Si": 0.33, "share_of_its_oxygens_on_Hf": 0.54}, "Ta": {"effective_coordination_number": 5.03, "oxygen_bond_angstrom": 1.951, "share_of_its_oxygens_on_Si": 0.09, "share_of_its_oxygens_on_Hf": 0.64}}, "Si_O_Si_bridges": 44, "oxygens_on_one_Si": 8, "O_O_bonds": 0}, "structure_from_the_learned_potentials": {"cell_angstrom": [10.5, 10.5, 30.0], "elements": "Si O O O O Si O Si O O O O O O O O Si O O O O Si Si O Si Si Si Si O O O O O O O O O Si O O O Si Si O O O Si O Si Si Si Si O O Si O O O O O O O Si Si O O Si Si O Si O O Hf O O O Hf O O Hf O Hf Hf Hf O O O Hf Hf Hf O O O O O O O O O O O Hf O Hf Hf O O O Hf Hf O Hf O Hf O O O O O Hf Hf O O O O O Hf O O O O Hf Hf O Hf O O O O O O O Hf Hf O Dy Ta O O Ta O O O Dy O Dy O Dy O O O O O Dy O Dy", "tags": "1111100110011010000000000111011101111111110010011001101101101011000000012121111111212112121212121221222211211111112122222122211122122111222212221111111111111111111111", "positions_angstrom": [[1.707, 9.32, 11.447], [5.9, 4.22, 11.685], [8.513, 9.757, 13.272], [1.818, 7.772, 11.054], [4.183, 0.28, 10.586], [8.188, 0.898, 7.099], [1.486, 5.811, 5.451], [3.911, 0.344, 12.175], [6.163, 0.607, 19.298], [5.612, 6.841, 7.447], [10.018, 4.666, 8.71], [8.286, 3.399, 10.565], [1.138, 3.674, 14.353], [2.063, 1.444, 8.07], [8.781, 9.141, 10.645], [3.98, 1.221, 6.122], [5.26, 0.381, 6.693], [0.76, 6.857, 7.766], [5.217, 0.581, 8.293], [10.128, 4.132, 6.203], [8.543, 2.496, 7.426], [6.962, 6.324, 8.246], [1.515, 7.2, 6.36], [6.756, 0.891, 6.287], [4.861, 9.972, 9.401], [2.224, 6.229, 11.277], [9.632, 2.536, 11.0], [8.747, 0.834, 13.597], [9.312, 0.175, 6.125], [3.182, 1.646, 12.665], [8.026, 6.865, 14.502], [3.783, 5.883, 11.274], [3.102, 7.544, 6.573], [0.338, 9.684, 12.222], [5.326, 0.056, 12.935], [2.928, 9.566, 12.476], [6.254, 9.38, 10.007], [0.555, 4.415, 13.039], [1.682, 10.277, 10.146], [10.37, 1.659, 9.79], [6.716, 5.459, 9.597], [5.83, 0.45, 14.406], [1.259, 4.335, 6.164], [4.125, 8.691, 8.708], [1.552, 5.502, 10.029], [7.865, 5.227, 7.38], [2.407, 1.551, 6.44], [9.706, 5.06, 13.691], [8.748, 6.276, 13.189], [0.943, 5.465, 8.587], [9.067, 4.085, 7.459], [7.731, 9.158, 9.411], [9.631, 7.479, 12.567], [0.387, 9.993, 7.99], [9.393, 8.991, 12.122], [7.299, 1.32, 14.23], [1.448, 0.438, 5.744], [9.095, 1.567, 12.214], [0.714, 2.052, 17.168], [7.754, 7.709, 8.678], [0.216, 3.498, 11.742], [8.077, 10.421, 8.445], [7.252, 4.654, 10.907], [4.826, 5.281, 12.399], [0.643, 8.482, 5.807], [5.111, 9.277, 6.368], [0.287, 9.986, 6.366], [4.492, 8.036, 7.251], [2.027, 2.975, 5.706], [0.948, 0.635, 8.991], [1.867, 4.512, 7.667], [4.039, 4.445, 13.503], [8.428, 9.703, 23.011], [6.322, 8.29, 19.411], [4.547, 9.696, 24.497], [5.892, 9.614, 15.312], [9.958, 0.875, 20.45], [5.895, 2.882, 20.32], [8.815, 9.659, 20.884], [1.996, 6.133, 19.265], [5.44, 5.276, 18.417], [4.811, 7.741, 20.52], [0.593, 0.942, 24.108], [2.496, 9.478, 18.989], [7.313, 0.954, 22.728], [8.599, 6.262, 20.791], [0.551, 6.19, 20.634], [5.845, 0.949, 24.122], [7.226, 6.43, 19.0], [3.185, 6.187, 23.017], [3.777, 9.684, 20.738], [1.738, 9.689, 24.535], [5.646, 4.703, 15.796], [4.548, 6.191, 24.499], [3.366, 6.119, 20.926], [1.74, 6.187, 24.536], [6.603, 2.269, 17.306], [6.993, 6.203, 24.549], [1.743, 2.688, 24.535], [3.538, 7.665, 19.013], [4.598, 4.447, 22.534], [0.596, 7.94, 24.112], [4.594, 0.944, 22.536], [0.595, 4.44, 24.111], [1.943, 2.76, 18.647], [8.96, 7.525, 18.61], [4.55, 2.699, 24.49], [8.634, 3.617, 15.915], [7.412, 2.404, 19.085], [9.986, 7.994, 20.258], [0.771, 9.917, 20.089], [4.582, 1.154, 20.407], [3.222, 4.384, 18.973], [9.764, 4.497, 20.288], [9.84, 0.954, 22.524], [3.201, 3.466, 16.635], [9.845, 7.948, 22.528], [4.598, 7.939, 22.539], [9.798, 9.703, 24.482], [5.844, 4.449, 24.124], [8.431, 6.203, 23.017], [3.08, 1.074, 18.991], [7.316, 7.951, 22.731], [6.993, 2.7, 24.544], [6.99, 9.701, 24.541], [1.093, 7.896, 18.699], [4.7, 4.491, 20.409], [4.025, 6.741, 15.919], [2.067, 0.939, 22.72], [9.799, 6.198, 24.49], [9.095, 1.207, 18.6], [8.429, 2.704, 23.013], [3.184, 9.69, 23.018], [3.45, 2.779, 20.943], [6.793, 3.099, 15.612], [0.697, 2.503, 20.178], [9.842, 4.451, 22.528], [2.071, 7.938, 22.727], [7.315, 4.456, 22.733], [2.067, 4.439, 22.722], [8.672, 2.644, 20.854], [9.801, 2.699, 24.484], [5.846, 7.947, 24.126], [3.183, 2.691, 23.013], [3.1, 9.48, 17.162], [5.89, 7.258, 14.94], [4.12, 5.101, 16.989], [0.298, 9.61, 16.619], [9.767, 1.077, 14.834], [9.864, 0.668, 16.714], [8.231, 10.121, 16.746], [5.981, 6.081, 20.696], [5.571, 6.552, 13.017], [0.075, 4.506, 16.195], [2.258, 5.854, 17.245], [2.026, 7.784, 16.304], [6.907, 7.429, 17.043], [8.99, 7.951, 16.376], [5.091, 1.726, 15.062], [0.538, 4.534, 18.63], [8.015, 5.684, 11.886], [0.124, 6.677, 15.926], [1.513, 5.642, 12.609], [6.259, 9.628, 17.6], [8.152, 4.416, 18.965], [3.213, 2.825, 14.414]]}, "structure_after_r2SCAN": {"cell_angstrom": [10.5, 10.5, 30.0], "elements": "Si O O O O Si O Si O O O O O O O O Si O O O O Si Si O Si Si Si Si O O O O O O O O O Si O O O Si Si O O O Si O Si Si Si Si O O Si O O O O O O O Si Si O O Si Si O Si O O Hf O O O Hf O O Hf O Hf Hf Hf O O O Hf Hf Hf O O O O O O O O O O O Hf O Hf Hf O O O Hf Hf O Hf O Hf O O O O O Hf Hf O O O O O Hf O O O O Hf Hf O Hf O O O O O O O Hf Hf O Dy Ta O O Ta O O O Dy O Dy O Dy O O O O O Dy O Dy", "tags": "1111100110011010000000000111011101111111110010011001101101101011000000012121111111212112121212121221222211211111112122222122211122122111222212221111111111111111111111", "positions_angstrom": [[1.724, 9.303, 11.428], [5.894, 4.173, 11.651], [8.534, 9.746, 13.259], [1.848, 7.763, 11.022], [4.166, 0.3, 10.556], [8.188, 0.898, 7.099], [1.486, 5.811, 5.451], [3.904, 0.349, 12.14], [6.134, 0.668, 19.184], [5.612, 6.841, 7.447], [10.018, 4.666, 8.71], [8.28, 3.38, 10.518], [1.141, 3.665, 14.313], [2.063, 1.444, 8.07], [8.788, 9.154, 10.633], [3.98, 1.221, 6.122], [5.26, 0.381, 6.693], [0.76, 6.857, 7.766], [5.217, 0.581, 8.293], [10.128, 4.132, 6.203], [8.543, 2.496, 7.426], [6.962, 6.324, 8.246], [1.515, 7.2, 6.36], [6.756, 0.891, 6.287], [4.861, 9.972, 9.401], [2.239, 6.219, 11.252], [9.628, 2.537, 10.962], [8.755, 0.835, 13.546], [9.312, 0.175, 6.125], [3.135, 1.62, 12.645], [8.022, 6.866, 14.469], [3.791, 5.853, 11.235], [3.102, 7.544, 6.573], [0.364, 9.636, 12.232], [5.336, 0.098, 12.871], [2.96, 9.545, 12.438], [6.254, 9.384, 10.012], [0.564, 4.416, 13.005], [1.674, 10.275, 10.145], [10.372, 1.666, 9.764], [6.722, 5.468, 9.601], [5.845, 0.475, 14.341], [1.259, 4.335, 6.164], [4.125, 8.691, 8.708], [1.547, 5.487, 10.024], [7.865, 5.227, 7.38], [2.407, 1.551, 6.44], [9.739, 5.077, 13.693], [8.753, 6.263, 13.17], [0.943, 5.465, 8.587], [9.067, 4.085, 7.459], [7.728, 9.161, 9.407], [9.619, 7.454, 12.51], [0.387, 9.993, 7.99], [9.404, 8.978, 12.101], [7.309, 1.331, 14.172], [1.448, 0.438, 5.744], [9.094, 1.547, 12.156], [0.694, 2.095, 17.098], [7.754, 7.709, 8.678], [0.196, 3.51, 11.713], [8.077, 10.421, 8.445], [7.248, 4.625, 10.886], [4.825, 5.241, 12.357], [0.643, 8.482, 5.807], [5.111, 9.277, 6.368], [0.287, 9.986, 6.366], [4.492, 8.036, 7.251], [2.027, 2.975, 5.706], [0.948, 0.635, 8.991], [1.867, 4.512, 7.667], [4.027, 4.408, 13.46], [8.408, 9.77, 22.899], [6.31, 8.35, 19.328], [4.527, 9.763, 24.385], [5.89, 9.629, 15.232], [9.94, 0.942, 20.341], [5.858, 2.942, 20.22], [8.799, 9.72, 20.772], [1.968, 6.19, 19.155], [5.416, 5.351, 18.33], [4.78, 7.81, 20.407], [0.573, 1.008, 23.996], [2.475, 9.544, 18.858], [7.292, 1.021, 22.615], [8.575, 6.336, 20.684], [0.524, 6.246, 20.525], [5.824, 1.016, 24.009], [7.207, 6.484, 18.919], [3.165, 6.254, 22.904], [3.759, 9.746, 20.617], [1.718, 9.756, 24.423], [5.651, 4.784, 15.708], [4.527, 6.258, 24.386], [3.34, 6.186, 20.811], [1.719, 6.253, 24.423], [6.53, 2.424, 17.237], [6.972, 6.27, 24.437], [1.722, 2.755, 24.422], [3.521, 7.726, 18.887], [4.577, 4.513, 22.421], [0.575, 8.007, 24.0], [4.573, 1.011, 22.424], [0.574, 4.506, 23.999], [1.933, 2.821, 18.557], [8.95, 7.58, 18.506], [4.53, 2.765, 24.378], [8.619, 3.608, 15.827], [7.379, 2.465, 18.99], [9.971, 8.062, 20.144], [0.742, 9.994, 19.95], [4.554, 1.223, 20.289], [3.205, 4.448, 18.873], [9.746, 4.557, 20.175], [9.82, 1.02, 22.412], [3.198, 3.51, 16.568], [9.824, 8.015, 22.416], [4.577, 8.006, 22.427], [9.777, 9.77, 24.37], [5.824, 4.516, 24.011], [8.41, 6.269, 22.904], [3.059, 1.134, 18.879], [7.295, 8.018, 22.619], [6.973, 2.767, 24.431], [6.97, 9.767, 24.428], [1.078, 7.954, 18.598], [4.682, 4.558, 20.308], [4.008, 6.801, 15.84], [2.046, 1.006, 22.608], [9.778, 6.264, 24.378], [9.059, 1.283, 18.503], [8.408, 2.77, 22.9], [3.163, 9.757, 22.906], [3.415, 2.846, 20.826], [6.765, 3.162, 15.516], [0.666, 2.574, 20.079], [9.822, 4.518, 22.415], [2.05, 8.005, 22.614], [7.295, 4.523, 22.62], [2.046, 4.506, 22.609], [8.638, 2.703, 20.75], [9.78, 2.766, 24.372], [5.826, 8.013, 24.013], [3.163, 2.758, 22.901], [3.062, 9.552, 17.036], [5.878, 7.291, 14.867], [4.109, 5.151, 16.9], [0.262, 9.651, 16.575], [9.796, 1.094, 14.754], [9.843, 0.718, 16.642], [8.193, 10.195, 16.666], [5.953, 6.147, 20.599], [5.578, 6.507, 12.965], [0.051, 4.547, 16.106], [2.234, 5.888, 17.135], [2.004, 7.814, 16.196], [6.892, 7.478, 16.966], [8.973, 8.014, 16.301], [5.099, 1.74, 15.011], [0.523, 4.595, 18.525], [8.016, 5.609, 11.904], [0.098, 6.718, 15.865], [1.524, 5.646, 12.588], [6.235, 9.652, 17.515], [8.136, 4.482, 18.87], [3.187, 2.794, 14.391]]}, "notes_on_the_results": {"known_limit": "Where our DFT code holds a lanthanide's 4f shell in the core, it uses pslibrary's PAW files with an added f projector. That projector was set by agreement with VASP, so a repeat in VASP isn't wholly independent. "}, "run_times": ["melt and quench of 2 cells with the learned potential PET-MAD, 64 runs (166 atoms): 2,088 to 6,981 s each on 4 vCPUs (AMD EPYC, Intel Xeon).", "r²SCAN relaxation in our DFT code, 127 runs (166 atoms): 126 to 1,321 s each on 16 vCPUs (AMD EPYC, Intel Xeon).", "HSE06 single point in our DFT code, 4 runs (166 atoms): 553 to 970 s each on 16 vCPUs (AMD EPYC, Intel Xeon)."]}